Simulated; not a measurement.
{"formula": "Li8PbO6", "space_group": "R-3", "property": "point defect", "of": {"defect": "Mg on Li's site", "site": ["Li", "6c", 0, 0, 0.3491]}, "method": {"name": "HSE06 supercell at one k-point, with the atoms held where r²SCAN left them after a search in PBEsol, and corrected for its size", "program": "VASP 6.6.1, with our DFT code for the band gap and the permittivities, and pydefect 0.10.1 for the correction"}, "notes": ["In such a compound of Pb, HSE06's gap may be too wide as well as too narrow, and the levels' depths err with it.", "The remaining notes are on the crystal's structure and ground state.", "The gap in r²SCAN is typically 20 to 30% too narrow, by our tests."], "caution": "Some of these results are doubtful; see the notes after them.", "structure": {"cell": {"a": 5.521, "c": 15.626}, "sites": [["Li", "6c", 0, 0, 0.3491], ["Li", "18f", 0.0199, 0.3712, 0.8787], ["Pb", "3a", 0, 0, 0], ["O", "18f", 0.0083, 0.3559, 0.7507]], "relaxed_in": "r²SCAN", "starting_structure": "a measured one from the Crystallography Open Database"}, "values": {"host_band_gap_eV": 4.08, "stable_charges": null, "transition_levels": [{"charges": "+1/-1", "above_valence_band_eV": null, "below_conduction_band_eV": null}, {"charges": "-1/-3", "above_valence_band_eV": null, "below_conduction_band_eV": null}]}, "ground_state": {"method": "r²SCAN", "program": "our DFT code", "energy_above_hull_meV_per_atom": 0, "magnetic_order": "none"}, "notes_on_the_results": {"notes": ["Charges from +1 to −3 were calculated, in a supercell of 90 atoms whose images lie 9.9 Å apart. There, at one mean-value k-point, away from Γ, VASP relaxed 21 defect structures with PBEsol, and then, with r²SCAN, the best at each charge that the defect held. A relaxation stops, often at its first step in the second functional, once it is predicted to gain under 4 meV more in the first or 8 meV in the second, and that gain is counted. One that runs out of steps may have up to 50 meV left. The size correction (after Kumagai and Oba) uses a static permittivity of 11.9 to 12.2 by axis. Of two sites it is on the one that is lowest at a charge of +1, by 0.68 eV in PBEsol. Its other charges were started only there, and on another site its levels may differ.", "VASP then ran HSE06 on five of the defect's structures and on the perfect cell, with the atoms held. Those are the states that were stable in r²SCAN or might become so, and the hybrid hasn't tested any other charge. The valence-band top is the perfect cell's highest level, moved by r²SCAN's step from its k-point to the true top, and the gap of 4.1 eV is HSE06's by our DFT code. These values leave out spin–orbit coupling, which widens the ground state's gap by 0.02 eV.", "As the Fermi level rises through the gap, the defect's charge seems to go from +1 to −1, then −3. (+1/−1) isn't settled: at a charge of 0, the study in r²SCAN, with self-interaction taken out, traps its electron, and the hybrid binds it less than that study does, and by under 0.6 eV if at all, on a structure from that study. Whatever that state's energy, the charges +1 and −1 cross 3.67 eV above the valence-band top and 0.42 eV below the conduction-band bottom, so the donor level is at least that deep. The charge of −1 may not be stable at all, since the state at a charge of 0 may lie lower. (−1/−3) isn't settled, and came out 3.92 eV above the valence-band top and 0.16 eV below the conduction-band bottom. It takes more than one electron at once, but there the charge −2 lies 0.06 eV higher, so near that a negative U isn't shown.", "Counting from the valence-band top, the study from r²SCAN's energies, in the same gap, has (+1/0) at 2.96 eV. That study's energy at a charge of 0 isn't plain r²SCAN's, whose self-interaction tends to spread a carrier. The trapped electron's energy is taken from its orbital, as calculated in the same structure without that carrier. Not all of that study's levels are settled.", "At a charge of +1, it has 6 O at 2.14 to 2.23 Å and 3 Li at 2.66 Å, where Li had 6 O at 2.12 to 2.49 Å and 3 Li at 2.48 Å. At a charge of −1, it has 6 O at 2.07 to 2.25 Å and 1 Li at 2.64 Å, where Li had 6 O at 2.12 to 2.49 Å and 3 Li at 2.48 Å (of which 2 Li are now 2.70 Å away). At a charge of −3, it has 6 O at 2.05 to 2.32 Å and 1 Li at 2.67 Å, where Li had 6 O at 2.12 to 2.49 Å and 3 Li at 2.48 Å (of which 2 Li are now 2.69 Å away).", "With self-interaction taken out, the study in r²SCAN traps an electron 1.12 eV from the conduction-band bottom, at a charge of 0. Methods can differ by half an eV or more on such a carrier, even on one structure.", "That near the conduction-band bottom, and at so high a charge, (−1/−3) may not lie in the gap at all, given the error of the correction for the cell's size.", "These further numbers aren't settled. A state at a charge of 0 isn't counted, since a carrier is bound less than in r²SCAN with its self-interaction taken out. If it is counted, then by HSE06's own states, at +1, 0, −1, −2 and −3, the metastable (+1/0) lies 0.39 eV below the conduction-band bottom.", "This Mg has its usual valence at a charge of +1, so at −1 and −3 the last electrons may be trapped on the host's atoms beside it, or lie in its own 3s shell. Only the nearest neighbours are listed, so longer bonds may be left out.", "No starting structure put a second electron into the first one's distortion, so a state with two may lie lower than any here, which would deepen its level or add one."], "on_the_method": {"known_error": "Twenty donors' levels were 0.13 eV from measured ones on average, but the eight deeper than 0.1 eV were 0.3 off and the worst 1.2."}}, "run_times": {"this_property": ["Our DFT code, r²SCAN single point (15 atoms, 4×4×4 k-mesh): 6 s on 4 vCPUs (AMD EPYC).", "Our DFT code, HSE06 single point with band energies (15 atoms, 50 k-points, bands at 2 k-points): 29 s on 16 vCPUs (AMD EPYC).", "Our DFT code, r²SCAN single point with band energies (15 atoms, 196 k-points, bands at 4 k-points): 7 s on 4 vCPUs (AMD EPYC).", "Our DFT code, r²SCAN DFPT Γ-point phonons, permittivity and Born charges with their ground state (15 atoms, 4×4×4 k-mesh, further k-points of its own for the field's response): 15 s on 16 vCPUs (AMD EPYC).", "pydefect, finite-size charge corrections, 33 runs: 2 to 3 s each on 4 vCPUs, summing to 75 s.", "Its runs, timed or not, include those on the perfect crystal, and the semilocal search for the defect's structures."]}}